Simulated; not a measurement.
{"formula": "Sr3IrCu", "space_group": "Pmmn", "property": "orbital make-up of the electronic states", "method": {"name": "r²SCAN, with Löwdin's projections of the states", "program": "our DFT code", "known_error": "In our tests on 61 crystals, our DFT code and VASP agreed within 0.05 eV on a centre and 1 point on a share nine times in ten, but another choice of orbitals often changes a share by 10 to 60% of itself, and typically moves a centre by 0.1 eV, or by 0.3 for an early metal's d and 0.7 for a metal's p."}, "notes": ["Our DFT code projects the states on free atoms' orbitals, made orthogonal by Löwdin's method, and our own script averages over energy, so counts and shares are approximate.", "A shell's centre is the mean energy of the middle 80% of its filled states, over all its element's atoms, and its marks are the means around their 10% and 90% points. Its count includes its share of the bonds, so a formally empty shell has one too.", "Energies are from the Fermi level, and states are counted down to −12 eV. A shell may have gaps between its marks, so its centre is a mean and needn't be a level. Weight in a distant band can pull a mark far out, and the centre too.", "Densities of states are of both spins, and are converged to about 5%, except beside narrow peaks and in dips. Those at the Fermi level are averaged over about 0.1 eV, so beside a steep edge they take in its tail.", "The rest of the states lies in shells that aren't named, such as most elements' outer s, or in no orbital, as between the atoms. Most metals' empty p shells aren't projected on, so their neighbours' counts and shares take in part of that weight.", "The empty d shell of Sr is projected on for the shares, and not for the counts.", "The d shell of Sr is wide enough to take in part of the neighbours' states, so its weight at the Fermi level can be too high.", "These states are calculated without spin–orbit coupling, which would split Ir 5d."], "values": {"filled_shells": {"Ir 5d": {"electrons_per_atom": 8.8, "centre_eV": -1.71, "lower_mark_eV": -2.9, "upper_mark_eV": -1.1}, "Cu 3d": {"electrons_per_atom": 9.9, "centre_eV": -2.77, "lower_mark_eV": -3.1, "upper_mark_eV": -1.8}}, "states_at_the_fermi_level_per_eV_per_atom": 0.27, "mean_states_per_eV_per_atom_in_ranges_from_the_fermi_level": {"−1.5 to 0 eV": 0.86, "−0.3 to 0 eV": 0.37, "0 to 0.3 eV": 0.33, "0 to 1.5 eV": 0.72}, "shares_at_the_fermi_level_percent": {"Sr 4d": 49, "Ir 5d": 14, "Cu 3d": 3, "the rest": 35}, "states_at_the_fermi_level_per_eV_per_atom_of_its_element": {"Sr 4d": 0.22, "Ir 5d": 0.19, "Cu 3d": 0.04}}, "structure": {"origin_choice": 2, "cell": {"a": 4.445, "b": 9.814, "c": 6.97}, "sites": [["Sr", "2a", 0.25, 0.25, 0.2311], ["Sr", "4e", 0.25, 0.0593, 0.7099], ["Ir", "2b", 0.25, 0.75, 0.4583], ["Cu", "2b", 0.25, 0.75, 0.107]], "relaxed_in": "r²SCAN", "starting_structure": "a calculated one from the Alexandria database"}, "ground_state": {"method": "r²SCAN", "program": "our DFT code", "energy_above_hull_meV_per_atom": 72, "magnetic_order": "none"}, "notes_on_the_results": {"notes": ["Within 1.5 eV of the Fermi level the density of states, per eV and atom and averaged over about 0.1 eV, is highest (2.71) at −1.45 eV. It stays above half of that from −1.93 to −1.27 eV, which reaches beyond those 1.5 eV. Within 1.5 eV of the Fermi level it is lowest (0.25) at +0.05 eV."]}, "run_times": {"this_property": ["Our DFT code, r²SCAN single point with density of states, 2 runs (10 atoms, 160 k-points, 1,050-point k-mesh for the density of states): 34 to 37 s each on 16 vCPUs (AMD EPYC).", "Of these, the runs added for the analysis of the shells (methods run: r²SCAN) used 9.1 vCPU-minutes.", "Of these, the runs added for the analysis of the Fermi level (methods run: r²SCAN) used 9.9 vCPU-minutes.", "A calculation may also rest on runs that weren't added for it."]}}